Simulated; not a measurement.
{"formula": "NaSmTiO4", "space_group": "P4/nmm", "property": "refractive index and optical absorption", "method": {"name": "r²SCAN by independent particles, moved to HSE06's gap, without excitons, local fields, phonons or spin–orbit coupling", "program": "our DFT code"}, "notes": ["The 4f electrons of Sm are held in the core, so every transition from or to them is missing, and the real crystal can absorb light below these onsets.", "The onsets share the error of HSE06's gap. In our tests on 35 oxides of early transition metals to which it gave over 4 eV, HSE06's gap was always wider than the measured one, mostly an edge of absorption, by 1.0 eV on average.", "The remaining notes are on the crystal's structure and ground state.", "Sm is calculated as trivalent, with its 4f electrons held in the core, so their moment and levels are left out. Its PAW file is pslibrary's, regenerated with an added f projector that was set by agreement with VASP.", "Sm's empty 4f level may really lie below the conduction band, and narrow the gap.", "The gap in r²SCAN is usually too narrow, unless a real 4f level lies inside it."], "structure": {"origin_choice": 2, "cell": {"a": 3.703, "c": 12.916}, "sites": [["Na", "2c", 0.25, 0.25, 0.0824], ["Sm", "2c", 0.25, 0.25, 0.3927], ["Ti", "2c", 0.25, 0.25, 0.7698], ["O", "2c", 0.25, 0.25, 0.5687], ["O", "2c", 0.25, 0.25, 0.9053], ["O", "4f", 0.75, 0.25, 0.2687]], "relaxed_in": "r²SCAN", "starting_structure": "a calculated one from the Materials Project"}, "values": {"refractive_index_at_long_wavelengths": 1.99, "electronic_permittivity": 3.96, "refractive_index_at_589_nm": 2.03, "refractive_index_at_589_nm_by_polarisation": {"across c": 2.01, "along c": 2.08}, "birefringence_at_long_wavelengths": 0.066, "birefringence_at_589_nm": 0.065, "abbe_number": 33, "onset_of_direct_absorption_at_1_per_μm_eV": 4.56, "onset_above_band_gap_eV": 0.3, "onset_of_direct_absorption_at_10_per_μm_eV": 5.67, "direct_absorption_at_589_nm_per_μm": 0, "efficiency_of_an_ideal_solar_cell_0.5_μm_thick_by_direct_absorption_percent": 0.0}, "ground_state": {"method": "r²SCAN", "program": "our DFT code", "energy_above_hull_meV_per_atom": 9, "magnetic_order_without_4f_moments": "none"}, "notes_on_the_results": {"notes": ["Every transition is moved up by 1.20 eV, which makes the least direct gap 4.28 eV, as in HSE06. That is also its band gap, to within 0.02 eV.", "The transition across r²SCAN's least direct gap, at Γ, is weak: its Kane energy 2|p|²/m is 0.02 eV, as a mean over polarisations (0.03 across c and 0.00 along c). Several states lie at each end, and the Kane energy is summed over those at one end. The first transition at that point whose mean Kane energy is 1 eV or more lies 0.32 eV higher.", "Some polarisation reaches 1 per μm at 4.36 eV, and at 5.66 eV all of them do, a spread of 1.30 eV. By axis, it is first reached at 4.36 eV across c and 5.66 eV along c. In between, the strongest absorption falls back to 0.96 per μm, at 4.52 eV.", "Up to 11 eV, the mean ε₂, smoothed, has peaks of 3.4 at 6.4 eV, 6.4 at 8.4 eV and 6.4 at 10.0 eV."], "on_the_method": {"known_error": "We have no test with 4f electrons held in the core, and in our tests on 54 other crystals with direct gaps over 1.2 eV, it missed the refractive index measured below the gap by 3% on average."}}, "run_times": {"this_property": ["Our DFT code, HSE06 single point with band energies (14 atoms, 36 k-points, bands at 4 k-points): 32 s on 16 vCPUs (AMD EPYC).", "Our DFT code, r²SCAN single point with independent-particle optics, 2 runs (14 atoms, 128 k-points): 14 s (1 k-point for the optics, 42 empty bands) and 2.4 min (60 empty bands) on 4 vCPUs (AMD EPYC).", "Together these used 19 vCPU-minutes."]}}